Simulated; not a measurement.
{"series": "Thermal ALD on Cu(111) with CH3CH2I and then H2", "what_changes": "the metal's precursor", "about": "These values are gathered from the members' own records, and the series may have further members that aren't given here. A pair of members is compared in the methods that have both. The methods disagree on it if two put it in opposite orders, each by more than any stated margin, and it's otherwise too close to tell if one is within that margin. Signs are counted likewise. A percentage is null where the mean size is within the margin. Agreement between methods doesn't show that they're right.", "quantities": [{"quantity": "the lowest temperature at which the film grows, limited or not, in K", "methods_and_checks": ["Our own mean-field simulations of thermal ALD on one face of the film, every 25 °C from 50 to 650 °C, with rate constants from plane-wave DFT: rev-vdW-DF2's structures and vibrations, and each functional's single points. The model has only the film's own surface and buries free carbon only where a quantity says so, so it can miss the decomposition that ends a real window. It assumes that by-products never return, so that an uphill cycle can run, that a dose of Si or B limits itself, and that just one layer of a compound film can react in a cycle, and mixes freely. It also assumes that H and a co-reactant's own species don't crowd the precursor's, though in DFT's layers they do. Many windows rest on that, so a note gives rev-vdW-DF2's value with shared crowding where it differs. Each cycle has its own list of steps, whose choice can change a carbon-bearing precursor's growth hundreds of times, and decide whether there is any. A full layer can jam, since a step's products need their whole size in it, which can give a false lack of growth. Growth can be very sensitive to those sizes: making one residue 7% smaller cut one cycle's a hundredfold, and giving fragments that differ only in H their own sizes, in place of one, moved some onsets by over 200 K, in several functionals alike. Growth counts as the film's where it's near its composition, the precursor doesn't go on depositing with its residues, and no one foreign solid stays favoured, with over one atom a nm² of its foreign elements on the face, through all the doses (in unlimited growth, the precursor's) of the last cycle, or of most of the last ones where they swing. One usually is after some dose, so a real film may be impure. Growth doesn't count as self-limited where a longer dose of the precursor, or of a co-reactant with Al or Zn, was found to raise the deposit steeply, to several layers. All four functionals put every checked deposition from a halide, a carbonyl or RuO4 too far uphill, by about half of its enthalpy's mean size, so a lack of growth, or etching, may be false even where they agree. This model missed our pass mark against published processes (70% of each outcome right, and temperatures within 50 K, better than guessing their median and 75% in order). So did an earlier version, whose cases guided its changes. It ran at its own doses, on flat faces, and is fitted to no case, but wasn't built blind to any. Growth counted, self-limited or not, at any temperature that the paper tried, unless one foreign solid stayed favoured. The figures are rev-vdW-DF2's. Its new cases are too few for a pass. Of 6 processes that grew the metal, it grew it in 3, but all of those are just old cases with one more dose. In 6 that grew an oxide or a nitride, it grew no metal, but nothing else either. For 7 precursors, its temperatures of decomposition were a mean 219 K from the published ones (42% of the absolute temperature; +162 K with its sign), or 120 K (23%; +40 K) if their carbon can become graphite, against 85 K for guessing their median. Many of the published ones are only upper bounds, and one is disputed. On the old cases, which are no test of the changes, it grew the metal in 19 of the 24 that did (RPBE in 4, and rev-vdW-DF2 in 2 if every adsorbate crowds every other), and wrongly in 3 of the 11 that didn't. It was off by 78 K (16%; +58 K) in 18 lowest reported temperatures of growth, against 47 K for guessing, and by 267 K (50%; +255 K) in 8 of decomposition, or 126 K (24%; +37 K) with graphite, against 86 K. Temperatures outside 50 to 650 °C count as those ends, and without graphite 9 of the 15 precursors didn't decompose below 650 °C. Most of the processes that grew the metal burn the ligands of Ru, Rh or Ir, and none confirms the model's growth from a chloride, or of a silicide or an aluminide. The model also missed our pass mark on published processes for Co, Cu, Ni, Pt, W and four nitrides, with no silicide or aluminide among them. They were listed beforehand, but the model was then changed after runs on closely related cycles, and a few weren't calculated. In rev-vdW-DF2 it grew the metal in 13 of 15 that did (7 if every adsorbate crowds every other, and 4 in RPBE), though two of those were only a Cu precursor's own decomposition. The count stayed at 13 until more of nitrogen's steps were added, which made it 14, but that came after these results had been seen, so the gain is no test. It grew the metal in just 2 of 12 more that had been set aside as poorer tests. It grew a conducting nitride in 2 of 10 that did, and only from 450 °C. Of 28 that gave an oxide, another nitride or nothing, it wrongly grew the conductor in 11 (4 with that crowding), and nothing in 14. With O₂ or O₃ as the only co-reactant, all 12 processes of Co, Cu, Ni and W really gave oxides, but it gave the metal in 7. It was off by a mean 122 K (23% of the absolute temperature; +89 K with its sign) in 11 lowest reported temperatures of growth, most of all on the nitrides, against 79 K for guessing their median. In 11 temperatures of decomposition, many only bounds and none on Cu or Ni, it was off by 264 K (51%; +264 K), or 135 K (26%; +84 K) with graphite, against 66 K. Those figures count as 650 °C the 2 that didn't grow below that, and the 7 that didn't decompose (1 with graphite)."], "members": [{"member": "Cu(P(CH3)3)(acac)", "note": "None up to 923 K in RPBE. Perhaps lower in rev-vdW-DF2. With shared crowding, 673 K. The cycles already deposit from 323 K in r²SCAN+rVV10 (solid CuI) and 323 K in optB88-vdW (solid CuI), and only the favouring of that solid keeps this from counting. How much of it would form wasn't calculated. The precursor's carbon has no sink in the model's main runs, so any that stays shuts the face, and limits the growth by assumption. A lack of deposition by the precursor alone, or a window's upper end, is therefore no sign that it's stable. In the other limit, if its carbon can also become graphite with no barrier, which may be too easy, the precursor alone first goes on depositing at 50 °C in rev-vdW-DF2. Growth counts as self-limited at 450 to 500 °C in rev-vdW-DF2; 450 to 600 °C in r²SCAN+rVV10; 475 to 500 °C in optB88-vdW, though it's unlimited at a lower temperature. Only thresholds tell the two apart, so it may still rise in step with the dose. Up to 400 °C the film is etched as CuI in only some functionals (375 to 400 °C in RPBE), so that may be their error. At 375 °C that gas's vapour pressure is about 1e-5 Pa in rev-vdW-DF2, 1e-8 Pa in r²SCAN+rVV10, 1e-5 Pa in optB88-vdW and 1e2 Pa in RPBE.", "rev-vdW-DF2": 323.0}, {"member": "Cu(P(CH3)3)Cp", "note": "None up to 923 K in RPBE. Perhaps lower in rev-vdW-DF2 and r²SCAN+rVV10. With shared crowding, 448 K. At 225 °C rev-vdW-DF2 favours solid C after Cu(P(CH3)3)Cp, by 1.22 eV an atom; and C after CH3CH2I, by 1.26 eV an atom. The model keeps such atoms on top, for another dose to remove, so a real film may be less pure, or that solid. As the precursor lands, a ligand already lets go of much of its hold on the metal, so its binding includes that, and its first barriers aren't those of the whole molecule. Whether a search finds such a form is partly chance, and can make similar precursors' binding differ by over 2 eV. The precursor's carbon has no sink in the model's main runs, so any that stays shuts the face, and limits the growth by assumption. A lack of deposition by the precursor alone, or a window's upper end, is therefore no sign that it's stable. In the other limit, if its carbon can also become graphite with no barrier, which may be too easy, the precursor alone first goes on depositing at 400 °C in rev-vdW-DF2. Up to 400 °C the film is etched as CuI in only some functionals (375 to 400 °C in RPBE), so that may be their error. At 375 °C that gas's vapour pressure is about 1e-5 Pa in rev-vdW-DF2, 1e-8 Pa in r²SCAN+rVV10, 1e-5 Pa in optB88-vdW and 1e2 Pa in RPBE.", "rev-vdW-DF2": 323.0, "r²SCAN+rVV10": 323.0, "optB88-vdW": 398.0}, {"member": "Cu(acac)2", "note": "None up to 923 K in RPBE. Perhaps lower in rev-vdW-DF2. With shared crowding, 623 K. The model keeps such atoms on top, for another dose to remove, so a real film may be less pure, or that solid. As the precursor lands, a ligand already lets go of much of its hold on the metal, so its binding includes that, and its first barriers aren't those of the whole molecule. Whether a search finds such a form is partly chance, and can make similar precursors' binding differ by over 2 eV. The precursor's carbon has no sink in the model's main runs, so any that stays shuts the face, and limits the growth by assumption. A lack of deposition by the precursor alone, or a window's upper end, is therefore no sign that it's stable. In the other limit, if its carbon can also become graphite with no barrier, which may be too easy, the precursor alone first goes on depositing at 450 °C in rev-vdW-DF2. Up to 400 °C the film is etched as CuI in only some functionals (375 to 400 °C in RPBE), so that may be their error. At 375 °C that gas's vapour pressure is about 1e-5 Pa in rev-vdW-DF2, 1e-8 Pa in r²SCAN+rVV10, 1e-5 Pa in optB88-vdW and 1e2 Pa in RPBE.", "rev-vdW-DF2": 323.0, "optB88-vdW": 398.0}, {"member": "Cu(dmap)2", "note": "None up to 923 K in RPBE. Perhaps lower in rev-vdW-DF2, r²SCAN+rVV10 and optB88-vdW. With shared crowding, 548 K. Published ALD with this precursor runs at 80 to 175 °C, so any deposition by itself there, and the unlimited growth that follows from it, are probably false. As the precursor lands, a ligand already lets go of much of its hold on the metal, so its binding includes that, and its first barriers aren't those of the whole molecule. Whether a search finds such a form is partly chance, and can make similar precursors' binding differ by over 2 eV. The precursor's carbon has no sink in the model's main runs, so any that stays shuts the face, and limits the growth by assumption. A lack of deposition by the precursor alone, or a window's upper end, is therefore no sign that it's stable. In the other limit, if its carbon can also become graphite with no barrier, which may be too easy, the precursor alone first goes on depositing at 50 °C in rev-vdW-DF2. Up to 400 °C the film is etched as CuI in only some functionals (375 to 400 °C in RPBE), so that may be their error. At 375 °C that gas's vapour pressure is about 1e-5 Pa in rev-vdW-DF2, 1e-8 Pa in r²SCAN+rVV10, 1e-5 Pa in optB88-vdW and 1e2 Pa in RPBE.", "rev-vdW-DF2": 323.0, "r²SCAN+rVV10": 323.0, "optB88-vdW": 323.0}, {"member": "Cu(hfac)(cod)", "note": "None up to 923 K in RPBE. Perhaps lower in rev-vdW-DF2 and optB88-vdW. With shared crowding, 673 K. The cycles already deposit from 323 K in r²SCAN+rVV10 (solid CuI), and only the favouring of that solid keeps this from counting. How much of it would form wasn't calculated. At 400 °C rev-vdW-DF2 favours solid C after Cu(hfac)(cod), by 1.83 eV an atom. The model keeps such atoms on top, for another dose to remove, so a real film may be less pure, or that solid. As the precursor lands, a ligand already lets go of much of its hold on the metal, so its binding includes that, and its first barriers aren't those of the whole molecule. Whether a search finds such a form is partly chance, and can make similar precursors' binding differ by over 2 eV. The precursor's carbon has no sink in the model's main runs, so any that stays shuts the face, and limits the growth by assumption. A lack of deposition by the precursor alone, or a window's upper end, is therefore no sign that it's stable. In the other limit, if its carbon can also become graphite with no barrier, which may be too easy, the precursor alone first goes on depositing at 50 °C in rev-vdW-DF2. CuF leaves as fast as its vapour pressure in the model allows at 625 to 650 °C in r²SCAN+rVV10. That rate is an upper bound, and the pressure can be several powers of ten off, so any etching, onset or end of growth there is unsure. Growth counts as self-limited at 175 to 450 °C in rev-vdW-DF2; 200 to 525 °C in r²SCAN+rVV10; 225 to 450 °C in optB88-vdW, though it's unlimited at a lower temperature. Only thresholds tell the two apart, so it may still rise in step with the dose. Up to 400 °C the film is etched as CuI in only some functionals (375 to 400 °C in RPBE), so that may be their error. At 375 °C that gas's vapour pressure is about 1e-5 Pa in rev-vdW-DF2, 1e-8 Pa in r²SCAN+rVV10, 1e-5 Pa in optB88-vdW and 1e2 Pa in RPBE.", "rev-vdW-DF2": 323.0, "optB88-vdW": 323.0}, {"member": "Cu(hfac)(vtms)", "note": "None up to 923 K in RPBE. Perhaps lower in rev-vdW-DF2. With shared crowding, 673 K. The precursor's carbon has no sink in the model's main runs, so any that stays shuts the face, and limits the growth by assumption. A lack of deposition by the precursor alone, or a window's upper end, is therefore no sign that it's stable. In the other limit, if its carbon can also become graphite with no barrier, which may be too easy, the precursor alone still stops up to 650 °C in rev-vdW-DF2. Other residues, or fragments that don't reach bare C, can still shut the face, so that is no sign of stability either. CuF leaves as fast as its vapour pressure in the model allows at 625 to 650 °C in r²SCAN+rVV10. That rate is an upper bound, and the pressure can be several powers of ten off, so any etching, onset or end of growth there is unsure. Up to 400 °C the film is etched as CuI in only some functionals (375 to 400 °C in RPBE), so that may be their error. At 375 °C that gas's vapour pressure is about 1e-5 Pa in rev-vdW-DF2, 1e-8 Pa in r²SCAN+rVV10, 1e-5 Pa in optB88-vdW and 1e2 Pa in RPBE.", "rev-vdW-DF2": 323.0}, {"member": "Cu(hfac)2", "note": "None up to 923 K in RPBE. Perhaps lower in rev-vdW-DF2. With shared crowding, 698 K. The cycles already deposit from 398 K in optB88-vdW (solid C), and only the favouring of that solid keeps this from counting. How much of it would form wasn't calculated. As the precursor lands, a ligand already lets go of much of its hold on the metal, so its binding includes that, and its first barriers aren't those of the whole molecule. Whether a search finds such a form is partly chance, and can make similar precursors' binding differ by over 2 eV. The precursor's carbon has no sink in the model's main runs, so any that stays shuts the face, and limits the growth by assumption. A lack of deposition by the precursor alone, or a window's upper end, is therefore no sign that it's stable. In the other limit, if its carbon can also become graphite with no barrier, which may be too easy, the precursor alone still stops up to 650 °C in rev-vdW-DF2. Other residues, or fragments that don't reach bare C, can still shut the face, so that is no sign of stability either. CuF leaves as fast as its vapour pressure in the model allows at 625 to 650 °C in r²SCAN+rVV10. That rate is an upper bound, and the pressure can be several powers of ten off, so any etching, onset or end of growth there is unsure. Up to 400 °C the film is etched as CuI in only some functionals (375 to 400 °C in RPBE), so that may be their error. At 375 °C that gas's vapour pressure is about 1e-5 Pa in rev-vdW-DF2, 1e-8 Pa in r²SCAN+rVV10, 1e-5 Pa in optB88-vdW and 1e2 Pa in RPBE.", "rev-vdW-DF2": 323.0, "optB88-vdW": 673.0}, {"member": "[Cu(Me-amd)]2", "note": "Perhaps lower in rev-vdW-DF2. With shared crowding, 648 K. The cycles already deposit from 323 K in r²SCAN+rVV10 (solid CuI), and only the favouring of that solid keeps this from counting. How much of it would form wasn't calculated. As the precursor lands, a ligand already lets go of much of its hold on the metal, so its binding includes that, and its first barriers aren't those of the whole molecule. Whether a search finds such a form is partly chance, and can make similar precursors' binding differ by over 2 eV. The precursor's carbon has no sink in the model's main runs, so any that stays shuts the face, and limits the growth by assumption. A lack of deposition by the precursor alone, or a window's upper end, is therefore no sign that it's stable. Up to 400 °C the film is etched as CuI in only some functionals (375 to 400 °C in RPBE), so that may be their error. At 375 °C that gas's vapour pressure is about 1e-5 Pa in rev-vdW-DF2, 1e-8 Pa in r²SCAN+rVV10, 1e-5 Pa in optB88-vdW and 1e2 Pa in RPBE.", "rev-vdW-DF2": 323.0, "r²SCAN+rVV10": 348.0, "RPBE": 923.0}, {"member": "[Cu(iPr-amd)]2", "note": "None up to 923 K in RPBE. Perhaps lower in rev-vdW-DF2. With shared crowding, 648 K. The cycles already deposit from 323 K in r²SCAN+rVV10 (solid CuI) and 323 K in optB88-vdW (solid CuI), and only the favouring of that solid keeps this from counting. How much of it would form wasn't calculated. As the precursor lands, a ligand already lets go of much of its hold on the metal, so its binding includes that, and its first barriers aren't those of the whole molecule. Whether a search finds such a form is partly chance, and can make similar precursors' binding differ by over 2 eV. The precursor's carbon has no sink in the model's main runs, so any that stays shuts the face, and limits the growth by assumption. A lack of deposition by the precursor alone, or a window's upper end, is therefore no sign that it's stable. In the other limit, if its carbon can also become graphite with no barrier, which may be too easy, the precursor alone first goes on depositing at 50 °C in rev-vdW-DF2. Up to 400 °C the film is etched as CuI in only some functionals (375 to 400 °C in RPBE), so that may be their error. At 375 °C that gas's vapour pressure is about 1e-5 Pa in rev-vdW-DF2, 1e-8 Pa in r²SCAN+rVV10, 1e-5 Pa in optB88-vdW and 1e2 Pa in RPBE.", "rev-vdW-DF2": 323.0}, {"member": "[CuCl]3", "note": "With shared crowding, 473 K. For this halide the functionals may err downhill. rev-vdW-DF2's enthalpy of 1/4 [CuCl]4(g) → Cu(s) + 1/2 Cl2(g) at 25 °C is 0.72 eV, 28% under ωB97M-V's 1.00 (which uses the metal's measured sublimation), and optB88-vdW's is near it. So their growth, above all by the precursor alone, may be false or begin too cold. In rev-vdW-DF2 CuCl's dose is over 10,000 times its vapour pressure at 50 °C, so it would probably just condense there. The model doesn't let it, so any growth there may be false. Up to 400 °C the film is etched as CuI in only some functionals (375 to 400 °C in RPBE), so that may be their error. At 375 °C that gas's vapour pressure is about 1e-5 Pa in rev-vdW-DF2, 1e-8 Pa in r²SCAN+rVV10, 1e-5 Pa in optB88-vdW and 1e2 Pa in RPBE.", "rev-vdW-DF2": 423.0, "r²SCAN+rVV10": 448.0, "optB88-vdW": 423.0, "RPBE": 498.0}, {"member": "[CuI]3", "note": "With shared crowding, 573 K. For this halide the functionals may err downhill. rev-vdW-DF2's enthalpy of 1/4 [CuI]4(g) → Cu(s) + 1/2 I2(g) at 25 °C is 0.16 eV, 62% under ωB97M-V's 0.42 (which uses the metal's measured sublimation), and optB88-vdW's is near it. So their growth, above all by the precursor alone, may be false or begin too cold. In rev-vdW-DF2 CuI's dose is over 10,000 times its vapour pressure at 50 to 175 °C, so it would probably just condense there. The model doesn't let it, so any growth there may be false.", "rev-vdW-DF2": 548.0, "r²SCAN+rVV10": 598.0, "optB88-vdW": 548.0, "RPBE": 548.0}]}, {"quantity": "the lowest temperature at which the precursor by itself goes on depositing its metal, or a carbide, nitride, oxide or phosphide of it, in K", "methods_and_checks": ["Our own mean-field simulations of thermal ALD on one face of the film, every 25 °C from 50 to 650 °C, with rate constants from plane-wave DFT: rev-vdW-DF2's structures and vibrations, and each functional's single points. The model has only the film's own surface and buries free carbon only where a quantity says so, so it can miss the decomposition that ends a real window. It assumes that by-products never return, so that an uphill cycle can run, that a dose of Si or B limits itself, and that just one layer of a compound film can react in a cycle, and mixes freely. It also assumes that H and a co-reactant's own species don't crowd the precursor's, though in DFT's layers they do. Many windows rest on that, so a note gives rev-vdW-DF2's value with shared crowding where it differs. Each cycle has its own list of steps, whose choice can change a carbon-bearing precursor's growth hundreds of times, and decide whether there is any. A full layer can jam, since a step's products need their whole size in it, which can give a false lack of growth. Growth can be very sensitive to those sizes: making one residue 7% smaller cut one cycle's a hundredfold, and giving fragments that differ only in H their own sizes, in place of one, moved some onsets by over 200 K, in several functionals alike. Growth counts as the film's where it's near its composition, the precursor doesn't go on depositing with its residues, and no one foreign solid stays favoured, with over one atom a nm² of its foreign elements on the face, through all the doses (in unlimited growth, the precursor's) of the last cycle, or of most of the last ones where they swing. One usually is after some dose, so a real film may be impure. Growth doesn't count as self-limited where a longer dose of the precursor, or of a co-reactant with Al or Zn, was found to raise the deposit steeply, to several layers. All four functionals put every checked deposition from a halide, a carbonyl or RuO4 too far uphill, by about half of its enthalpy's mean size, so a lack of growth, or etching, may be false even where they agree. This model missed our pass mark against published processes (70% of each outcome right, and temperatures within 50 K, better than guessing their median and 75% in order). So did an earlier version, whose cases guided its changes. It ran at its own doses, on flat faces, and is fitted to no case, but wasn't built blind to any. Growth counted, self-limited or not, at any temperature that the paper tried, unless one foreign solid stayed favoured. The figures are rev-vdW-DF2's. Its new cases are too few for a pass. Of 6 processes that grew the metal, it grew it in 3, but all of those are just old cases with one more dose. In 6 that grew an oxide or a nitride, it grew no metal, but nothing else either. For 7 precursors, its temperatures of decomposition were a mean 219 K from the published ones (42% of the absolute temperature; +162 K with its sign), or 120 K (23%; +40 K) if their carbon can become graphite, against 85 K for guessing their median. Many of the published ones are only upper bounds, and one is disputed. On the old cases, which are no test of the changes, it grew the metal in 19 of the 24 that did (RPBE in 4, and rev-vdW-DF2 in 2 if every adsorbate crowds every other), and wrongly in 3 of the 11 that didn't. It was off by 78 K (16%; +58 K) in 18 lowest reported temperatures of growth, against 47 K for guessing, and by 267 K (50%; +255 K) in 8 of decomposition, or 126 K (24%; +37 K) with graphite, against 86 K. Temperatures outside 50 to 650 °C count as those ends, and without graphite 9 of the 15 precursors didn't decompose below 650 °C. Most of the processes that grew the metal burn the ligands of Ru, Rh or Ir, and none confirms the model's growth from a chloride, or of a silicide or an aluminide. The model also missed our pass mark on published processes for Co, Cu, Ni, Pt, W and four nitrides, with no silicide or aluminide among them. They were listed beforehand, but the model was then changed after runs on closely related cycles, and a few weren't calculated. In rev-vdW-DF2 it grew the metal in 13 of 15 that did (7 if every adsorbate crowds every other, and 4 in RPBE), though two of those were only a Cu precursor's own decomposition. The count stayed at 13 until more of nitrogen's steps were added, which made it 14, but that came after these results had been seen, so the gain is no test. It grew the metal in just 2 of 12 more that had been set aside as poorer tests. It grew a conducting nitride in 2 of 10 that did, and only from 450 °C. Of 28 that gave an oxide, another nitride or nothing, it wrongly grew the conductor in 11 (4 with that crowding), and nothing in 14. With O₂ or O₃ as the only co-reactant, all 12 processes of Co, Cu, Ni and W really gave oxides, but it gave the metal in 7. It was off by a mean 122 K (23% of the absolute temperature; +89 K with its sign) in 11 lowest reported temperatures of growth, most of all on the nitrides, against 79 K for guessing their median. In 11 temperatures of decomposition, many only bounds and none on Cu or Ni, it was off by 264 K (51%; +264 K), or 135 K (26%; +84 K) with graphite, against 66 K. Those figures count as 650 °C the 2 that didn't grow below that, and the 7 that didn't decompose (1 with graphite)."], "members": [{"member": "Cu(P(CH3)3)(acac)", "note": "No temperature can be given in RPBE. Perhaps lower in rev-vdW-DF2, r²SCAN+rVV10 and optB88-vdW. The precursor's carbon has no sink in the model's main runs, so any that stays shuts the face, and limits the growth by assumption. A lack of deposition by the precursor alone, or a window's upper end, is therefore no sign that it's stable. In the other limit, if its carbon can also become graphite with no barrier, which may be too easy, the precursor alone first goes on depositing at 50 °C in rev-vdW-DF2.", "rev-vdW-DF2": 323.0, "r²SCAN+rVV10": 323.0, "optB88-vdW": 323.0}, {"member": "Cu(P(CH3)3)Cp", "note": "No temperature can be given in rev-vdW-DF2, r²SCAN+rVV10, optB88-vdW and RPBE. As the precursor lands, a ligand already lets go of much of its hold on the metal, so its binding includes that, and its first barriers aren't those of the whole molecule. Whether a search finds such a form is partly chance, and can make similar precursors' binding differ by over 2 eV. The precursor's carbon has no sink in the model's main runs, so any that stays shuts the face, and limits the growth by assumption. A lack of deposition by the precursor alone, or a window's upper end, is therefore no sign that it's stable. In the other limit, if its carbon can also become graphite with no barrier, which may be too easy, the precursor alone first goes on depositing at 400 °C in rev-vdW-DF2."}, {"member": "Cu(acac)2", "note": "No temperature can be given in RPBE. With shared crowding, none. As the precursor lands, a ligand already lets go of much of its hold on the metal, so its binding includes that, and its first barriers aren't those of the whole molecule. Whether a search finds such a form is partly chance, and can make similar precursors' binding differ by over 2 eV. The precursor's carbon has no sink in the model's main runs, so any that stays shuts the face, and limits the growth by assumption. A lack of deposition by the precursor alone, or a window's upper end, is therefore no sign that it's stable. In the other limit, if its carbon can also become graphite with no barrier, which may be too easy, the precursor alone first goes on depositing at 450 °C in rev-vdW-DF2.", "rev-vdW-DF2": 923.0, "r²SCAN+rVV10": 923.0, "optB88-vdW": 923.0}, {"member": "Cu(dmap)2", "note": "No temperature can be given in RPBE. Perhaps lower in rev-vdW-DF2, r²SCAN+rVV10 and optB88-vdW. Published ALD with this precursor runs at 80 to 175 °C, so any deposition by itself there, and the unlimited growth that follows from it, are probably false. As the precursor lands, a ligand already lets go of much of its hold on the metal, so its binding includes that, and its first barriers aren't those of the whole molecule. Whether a search finds such a form is partly chance, and can make similar precursors' binding differ by over 2 eV. The precursor's carbon has no sink in the model's main runs, so any that stays shuts the face, and limits the growth by assumption. A lack of deposition by the precursor alone, or a window's upper end, is therefore no sign that it's stable. In the other limit, if its carbon can also become graphite with no barrier, which may be too easy, the precursor alone first goes on depositing at 50 °C in rev-vdW-DF2.", "rev-vdW-DF2": 323.0, "r²SCAN+rVV10": 323.0, "optB88-vdW": 323.0}, {"member": "Cu(hfac)(cod)", "note": "No temperature can be given in RPBE. Perhaps lower in rev-vdW-DF2, r²SCAN+rVV10 and optB88-vdW. As the precursor lands, a ligand already lets go of much of its hold on the metal, so its binding includes that, and its first barriers aren't those of the whole molecule. Whether a search finds such a form is partly chance, and can make similar precursors' binding differ by over 2 eV. The precursor's carbon has no sink in the model's main runs, so any that stays shuts the face, and limits the growth by assumption. A lack of deposition by the precursor alone, or a window's upper end, is therefore no sign that it's stable. In the other limit, if its carbon can also become graphite with no barrier, which may be too easy, the precursor alone first goes on depositing at 50 °C in rev-vdW-DF2.", "rev-vdW-DF2": 323.0, "r²SCAN+rVV10": 323.0, "optB88-vdW": 323.0}, {"member": "Cu(hfac)(vtms)", "note": "No temperature can be given in rev-vdW-DF2, r²SCAN+rVV10, optB88-vdW and RPBE. The precursor's carbon has no sink in the model's main runs, so any that stays shuts the face, and limits the growth by assumption. A lack of deposition by the precursor alone, or a window's upper end, is therefore no sign that it's stable. In the other limit, if its carbon can also become graphite with no barrier, which may be too easy, the precursor alone still stops up to 650 °C in rev-vdW-DF2. Other residues, or fragments that don't reach bare C, can still shut the face, so that is no sign of stability either."}, {"member": "Cu(hfac)2", "note": "No temperature can be given in rev-vdW-DF2, r²SCAN+rVV10, optB88-vdW and RPBE. As the precursor lands, a ligand already lets go of much of its hold on the metal, so its binding includes that, and its first barriers aren't those of the whole molecule. Whether a search finds such a form is partly chance, and can make similar precursors' binding differ by over 2 eV. The precursor's carbon has no sink in the model's main runs, so any that stays shuts the face, and limits the growth by assumption. A lack of deposition by the precursor alone, or a window's upper end, is therefore no sign that it's stable. In the other limit, if its carbon can also become graphite with no barrier, which may be too easy, the precursor alone still stops up to 650 °C in rev-vdW-DF2. Other residues, or fragments that don't reach bare C, can still shut the face, so that is no sign of stability either."}, {"member": "[Cu(Me-amd)]2", "note": "As the precursor lands, a ligand already lets go of much of its hold on the metal, so its binding includes that, and its first barriers aren't those of the whole molecule. Whether a search finds such a form is partly chance, and can make similar precursors' binding differ by over 2 eV. The precursor's carbon has no sink in the model's main runs, so any that stays shuts the face, and limits the growth by assumption. A lack of deposition by the precursor alone, or a window's upper end, is therefore no sign that it's stable.", "rev-vdW-DF2": 398.0, "r²SCAN+rVV10": 348.0, "optB88-vdW": 398.0, "RPBE": 698.0}, {"member": "[Cu(iPr-amd)]2", "note": "No temperature can be given in RPBE. Perhaps lower in rev-vdW-DF2, r²SCAN+rVV10 and optB88-vdW. As the precursor lands, a ligand already lets go of much of its hold on the metal, so its binding includes that, and its first barriers aren't those of the whole molecule. Whether a search finds such a form is partly chance, and can make similar precursors' binding differ by over 2 eV. The precursor's carbon has no sink in the model's main runs, so any that stays shuts the face, and limits the growth by assumption. A lack of deposition by the precursor alone, or a window's upper end, is therefore no sign that it's stable. In the other limit, if its carbon can also become graphite with no barrier, which may be too easy, the precursor alone first goes on depositing at 50 °C in rev-vdW-DF2.", "rev-vdW-DF2": 323.0, "r²SCAN+rVV10": 323.0, "optB88-vdW": 323.0}, {"member": "[CuCl]3", "note": "None up to 923 K in RPBE. For this halide the functionals may err downhill. rev-vdW-DF2's enthalpy of 1/4 [CuCl]4(g) → Cu(s) + 1/2 Cl2(g) at 25 °C is 0.72 eV, 28% under ωB97M-V's 1.00 (which uses the metal's measured sublimation), and optB88-vdW's is near it. So their growth, above all by the precursor alone, may be false or begin too cold. In rev-vdW-DF2 CuCl's dose is over 10,000 times its vapour pressure at 50 °C, so it would probably just condense there. The model doesn't let it, so any growth there may be false.", "rev-vdW-DF2": 773.0, "r²SCAN+rVV10": 798.0, "optB88-vdW": 798.0}, {"member": "[CuI]3", "note": "For this halide the functionals may err downhill. rev-vdW-DF2's enthalpy of 1/4 [CuI]4(g) → Cu(s) + 1/2 I2(g) at 25 °C is 0.16 eV, 62% under ωB97M-V's 0.42 (which uses the metal's measured sublimation), and optB88-vdW's is near it. So their growth, above all by the precursor alone, may be false or begin too cold. In rev-vdW-DF2 CuI's dose is over 10,000 times its vapour pressure at 50 to 175 °C, so it would probably just condense there. The model doesn't let it, so any growth there may be false.", "rev-vdW-DF2": 598.0, "r²SCAN+rVV10": 673.0, "optB88-vdW": 598.0, "RPBE": 548.0}], "agreement": {"margin": 25.0, "all methods but RPBE": {"on_each_member's_sign": {"agree": 8, "disagree": 0}, "on_each_pair's_order": {"agree": 18, "disagree": 0, "too_close_to_tell": 10}}, "all methods": {"on_each_member's_sign": {"agree": 8, "disagree": 0}, "on_each_pair's_order": {"agree": 17, "disagree": 1, "too_close_to_tell": 10}}, "r²SCAN+rVV10 against rev-vdW-DF2": {"on_each_member's_sign": {"agree": 8, "disagree": 0}, "on_each_pair's_order": {"agree": 18, "disagree": 0, "too_close_to_tell": 10}, "mean_difference": 6.25, "mean_absolute_difference_as_percent_of_the_mean_size": 3.8, "mean_absolute_difference_in_changes_between_members_as_percent_of_their_mean_size": 13.6}, "optB88-vdW against rev-vdW-DF2": {"on_each_member's_sign": {"agree": 8, "disagree": 0}, "on_each_pair's_order": {"agree": 22, "disagree": 0, "too_close_to_tell": 6}, "mean_difference": 3.12, "mean_absolute_difference_as_percent_of_the_mean_size": 0.6, "mean_absolute_difference_in_changes_between_members_as_percent_of_their_mean_size": 2.4}, "RPBE against rev-vdW-DF2": {"on_each_member's_sign": {"agree": 2, "disagree": 0}, "on_each_pair's_order": {"agree": 0, "disagree": 1}, "mean_absolute_difference_as_percent_of_the_mean_size": 35.1, "mean_absolute_difference_in_changes_between_members_as_percent_of_their_mean_size": 175.0}}}, {"quantity": "the lowest temperature at which one dose of the precursor by itself leaves a C atom a nm² in broken ligands, in K", "methods_and_checks": ["Our own mean-field simulations of thermal ALD on one face of the film, every 25 °C from 50 to 650 °C, with rate constants from plane-wave DFT: rev-vdW-DF2's structures and vibrations, and each functional's single points. The model has only the film's own surface and buries free carbon only where a quantity says so, so it can miss the decomposition that ends a real window. It assumes that by-products never return, so that an uphill cycle can run, that a dose of Si or B limits itself, and that just one layer of a compound film can react in a cycle, and mixes freely. It also assumes that H and a co-reactant's own species don't crowd the precursor's, though in DFT's layers they do. Many windows rest on that, so a note gives rev-vdW-DF2's value with shared crowding where it differs. Each cycle has its own list of steps, whose choice can change a carbon-bearing precursor's growth hundreds of times, and decide whether there is any. A full layer can jam, since a step's products need their whole size in it, which can give a false lack of growth. Growth can be very sensitive to those sizes: making one residue 7% smaller cut one cycle's a hundredfold, and giving fragments that differ only in H their own sizes, in place of one, moved some onsets by over 200 K, in several functionals alike. Growth counts as the film's where it's near its composition, the precursor doesn't go on depositing with its residues, and no one foreign solid stays favoured, with over one atom a nm² of its foreign elements on the face, through all the doses (in unlimited growth, the precursor's) of the last cycle, or of most of the last ones where they swing. One usually is after some dose, so a real film may be impure. Growth doesn't count as self-limited where a longer dose of the precursor, or of a co-reactant with Al or Zn, was found to raise the deposit steeply, to several layers. All four functionals put every checked deposition from a halide, a carbonyl or RuO4 too far uphill, by about half of its enthalpy's mean size, so a lack of growth, or etching, may be false even where they agree. This model missed our pass mark against published processes (70% of each outcome right, and temperatures within 50 K, better than guessing their median and 75% in order). So did an earlier version, whose cases guided its changes. It ran at its own doses, on flat faces, and is fitted to no case, but wasn't built blind to any. Growth counted, self-limited or not, at any temperature that the paper tried, unless one foreign solid stayed favoured. The figures are rev-vdW-DF2's. Its new cases are too few for a pass. Of 6 processes that grew the metal, it grew it in 3, but all of those are just old cases with one more dose. In 6 that grew an oxide or a nitride, it grew no metal, but nothing else either. For 7 precursors, its temperatures of decomposition were a mean 219 K from the published ones (42% of the absolute temperature; +162 K with its sign), or 120 K (23%; +40 K) if their carbon can become graphite, against 85 K for guessing their median. Many of the published ones are only upper bounds, and one is disputed. On the old cases, which are no test of the changes, it grew the metal in 19 of the 24 that did (RPBE in 4, and rev-vdW-DF2 in 2 if every adsorbate crowds every other), and wrongly in 3 of the 11 that didn't. It was off by 78 K (16%; +58 K) in 18 lowest reported temperatures of growth, against 47 K for guessing, and by 267 K (50%; +255 K) in 8 of decomposition, or 126 K (24%; +37 K) with graphite, against 86 K. Temperatures outside 50 to 650 °C count as those ends, and without graphite 9 of the 15 precursors didn't decompose below 650 °C. Most of the processes that grew the metal burn the ligands of Ru, Rh or Ir, and none confirms the model's growth from a chloride, or of a silicide or an aluminide. The model also missed our pass mark on published processes for Co, Cu, Ni, Pt, W and four nitrides, with no silicide or aluminide among them. They were listed beforehand, but the model was then changed after runs on closely related cycles, and a few weren't calculated. In rev-vdW-DF2 it grew the metal in 13 of 15 that did (7 if every adsorbate crowds every other, and 4 in RPBE), though two of those were only a Cu precursor's own decomposition. The count stayed at 13 until more of nitrogen's steps were added, which made it 14, but that came after these results had been seen, so the gain is no test. It grew the metal in just 2 of 12 more that had been set aside as poorer tests. It grew a conducting nitride in 2 of 10 that did, and only from 450 °C. Of 28 that gave an oxide, another nitride or nothing, it wrongly grew the conductor in 11 (4 with that crowding), and nothing in 14. With O₂ or O₃ as the only co-reactant, all 12 processes of Co, Cu, Ni and W really gave oxides, but it gave the metal in 7. It was off by a mean 122 K (23% of the absolute temperature; +89 K with its sign) in 11 lowest reported temperatures of growth, most of all on the nitrides, against 79 K for guessing their median. In 11 temperatures of decomposition, many only bounds and none on Cu or Ni, it was off by 264 K (51%; +264 K), or 135 K (26%; +84 K) with graphite, against 66 K. Those figures count as 650 °C the 2 that didn't grow below that, and the 7 that didn't decompose (1 with graphite)."], "members": [{"member": "Cu(P(CH3)3)(acac)", "note": "None up to 923 K in RPBE. Perhaps lower in r²SCAN+rVV10. The precursor's carbon has no sink in the model's main runs, so any that stays shuts the face, and limits the growth by assumption. A lack of deposition by the precursor alone, or a window's upper end, is therefore no sign that it's stable. In the other limit, if its carbon can also become graphite with no barrier, which may be too easy, the precursor alone first goes on depositing at 50 °C in rev-vdW-DF2.", "rev-vdW-DF2": 398.0, "r²SCAN+rVV10": 323.0, "optB88-vdW": 448.0}, {"member": "Cu(P(CH3)3)Cp", "note": "None up to 923 K in RPBE. With shared crowding, 623 K. As the precursor lands, a ligand already lets go of much of its hold on the metal, so its binding includes that, and its first barriers aren't those of the whole molecule. Whether a search finds such a form is partly chance, and can make similar precursors' binding differ by over 2 eV. The precursor's carbon has no sink in the model's main runs, so any that stays shuts the face, and limits the growth by assumption. A lack of deposition by the precursor alone, or a window's upper end, is therefore no sign that it's stable. In the other limit, if its carbon can also become graphite with no barrier, which may be too easy, the precursor alone first goes on depositing at 400 °C in rev-vdW-DF2.", "rev-vdW-DF2": 598.0, "r²SCAN+rVV10": 598.0, "optB88-vdW": 623.0}, {"member": "Cu(acac)2", "note": "None up to 923 K in RPBE. Perhaps lower in r²SCAN+rVV10. As the precursor lands, a ligand already lets go of much of its hold on the metal, so its binding includes that, and its first barriers aren't those of the whole molecule. Whether a search finds such a form is partly chance, and can make similar precursors' binding differ by over 2 eV. The precursor's carbon has no sink in the model's main runs, so any that stays shuts the face, and limits the growth by assumption. A lack of deposition by the precursor alone, or a window's upper end, is therefore no sign that it's stable. In the other limit, if its carbon can also become graphite with no barrier, which may be too easy, the precursor alone first goes on depositing at 450 °C in rev-vdW-DF2.", "rev-vdW-DF2": 398.0, "r²SCAN+rVV10": 323.0, "optB88-vdW": 448.0}, {"member": "Cu(dmap)2", "note": "None up to 923 K in rev-vdW-DF2, optB88-vdW and RPBE. Published ALD with this precursor runs at 80 to 175 °C, so any deposition by itself there, and the unlimited growth that follows from it, are probably false. As the precursor lands, a ligand already lets go of much of its hold on the metal, so its binding includes that, and its first barriers aren't those of the whole molecule. Whether a search finds such a form is partly chance, and can make similar precursors' binding differ by over 2 eV. The precursor's carbon has no sink in the model's main runs, so any that stays shuts the face, and limits the growth by assumption. A lack of deposition by the precursor alone, or a window's upper end, is therefore no sign that it's stable. In the other limit, if its carbon can also become graphite with no barrier, which may be too easy, the precursor alone first goes on depositing at 50 °C in rev-vdW-DF2.", "r²SCAN+rVV10": 698.0}, {"member": "Cu(hfac)(cod)", "note": "None up to 923 K in RPBE. As the precursor lands, a ligand already lets go of much of its hold on the metal, so its binding includes that, and its first barriers aren't those of the whole molecule. Whether a search finds such a form is partly chance, and can make similar precursors' binding differ by over 2 eV. The precursor's carbon has no sink in the model's main runs, so any that stays shuts the face, and limits the growth by assumption. A lack of deposition by the precursor alone, or a window's upper end, is therefore no sign that it's stable. In the other limit, if its carbon can also become graphite with no barrier, which may be too easy, the precursor alone first goes on depositing at 50 °C in rev-vdW-DF2.", "r²SCAN+rVV10": 348.0, "optB88-vdW": 398.0}, {"member": "Cu(hfac)(vtms)", "note": "None up to 923 K in RPBE. The precursor's carbon has no sink in the model's main runs, so any that stays shuts the face, and limits the growth by assumption. A lack of deposition by the precursor alone, or a window's upper end, is therefore no sign that it's stable. In the other limit, if its carbon can also become graphite with no barrier, which may be too easy, the precursor alone still stops up to 650 °C in rev-vdW-DF2. Other residues, or fragments that don't reach bare C, can still shut the face, so that is no sign of stability either.", "r²SCAN+rVV10": 348.0, "optB88-vdW": 398.0}, {"member": "Cu(hfac)2", "note": "None up to 923 K in RPBE. As the precursor lands, a ligand already lets go of much of its hold on the metal, so its binding includes that, and its first barriers aren't those of the whole molecule. Whether a search finds such a form is partly chance, and can make similar precursors' binding differ by over 2 eV. The precursor's carbon has no sink in the model's main runs, so any that stays shuts the face, and limits the growth by assumption. A lack of deposition by the precursor alone, or a window's upper end, is therefore no sign that it's stable. In the other limit, if its carbon can also become graphite with no barrier, which may be too easy, the precursor alone still stops up to 650 °C in rev-vdW-DF2. Other residues, or fragments that don't reach bare C, can still shut the face, so that is no sign of stability either.", "optB88-vdW": 398.0}, {"member": "[Cu(Me-amd)]2", "note": "None up to 923 K in RPBE. As the precursor lands, a ligand already lets go of much of its hold on the metal, so its binding includes that, and its first barriers aren't those of the whole molecule. Whether a search finds such a form is partly chance, and can make similar precursors' binding differ by over 2 eV. The precursor's carbon has no sink in the model's main runs, so any that stays shuts the face, and limits the growth by assumption. A lack of deposition by the precursor alone, or a window's upper end, is therefore no sign that it's stable.", "rev-vdW-DF2": 398.0, "r²SCAN+rVV10": 423.0, "optB88-vdW": 698.0}, {"member": "[Cu(iPr-amd)]2", "note": "Perhaps lower in rev-vdW-DF2 and r²SCAN+rVV10. As the precursor lands, a ligand already lets go of much of its hold on the metal, so its binding includes that, and its first barriers aren't those of the whole molecule. Whether a search finds such a form is partly chance, and can make similar precursors' binding differ by over 2 eV. The precursor's carbon has no sink in the model's main runs, so any that stays shuts the face, and limits the growth by assumption. A lack of deposition by the precursor alone, or a window's upper end, is therefore no sign that it's stable. In the other limit, if its carbon can also become graphite with no barrier, which may be too easy, the precursor alone first goes on depositing at 50 °C in rev-vdW-DF2.", "rev-vdW-DF2": 323.0, "r²SCAN+rVV10": 323.0, "optB88-vdW": 348.0, "RPBE": 723.0}]}, {"quantity": "the lowest temperature at which the precursor by itself goes on depositing if its carbon can also become graphite with no barrier, in K", "methods_and_checks": ["Our own mean-field simulations of thermal ALD on one face of the film, every 25 °C from 50 to 650 °C, with rate constants from plane-wave DFT: rev-vdW-DF2's structures and vibrations, and each functional's single points. The model has only the film's own surface and buries free carbon only where a quantity says so, so it can miss the decomposition that ends a real window. It assumes that by-products never return, so that an uphill cycle can run, that a dose of Si or B limits itself, and that just one layer of a compound film can react in a cycle, and mixes freely. It also assumes that H and a co-reactant's own species don't crowd the precursor's, though in DFT's layers they do. Many windows rest on that, so a note gives rev-vdW-DF2's value with shared crowding where it differs. Each cycle has its own list of steps, whose choice can change a carbon-bearing precursor's growth hundreds of times, and decide whether there is any. A full layer can jam, since a step's products need their whole size in it, which can give a false lack of growth. Growth can be very sensitive to those sizes: making one residue 7% smaller cut one cycle's a hundredfold, and giving fragments that differ only in H their own sizes, in place of one, moved some onsets by over 200 K, in several functionals alike. Growth counts as the film's where it's near its composition, the precursor doesn't go on depositing with its residues, and no one foreign solid stays favoured, with over one atom a nm² of its foreign elements on the face, through all the doses (in unlimited growth, the precursor's) of the last cycle, or of most of the last ones where they swing. One usually is after some dose, so a real film may be impure. Growth doesn't count as self-limited where a longer dose of the precursor, or of a co-reactant with Al or Zn, was found to raise the deposit steeply, to several layers. All four functionals put every checked deposition from a halide, a carbonyl or RuO4 too far uphill, by about half of its enthalpy's mean size, so a lack of growth, or etching, may be false even where they agree. This model missed our pass mark against published processes (70% of each outcome right, and temperatures within 50 K, better than guessing their median and 75% in order). So did an earlier version, whose cases guided its changes. It ran at its own doses, on flat faces, and is fitted to no case, but wasn't built blind to any. Growth counted, self-limited or not, at any temperature that the paper tried, unless one foreign solid stayed favoured. The figures are rev-vdW-DF2's. Its new cases are too few for a pass. Of 6 processes that grew the metal, it grew it in 3, but all of those are just old cases with one more dose. In 6 that grew an oxide or a nitride, it grew no metal, but nothing else either. For 7 precursors, its temperatures of decomposition were a mean 219 K from the published ones (42% of the absolute temperature; +162 K with its sign), or 120 K (23%; +40 K) if their carbon can become graphite, against 85 K for guessing their median. Many of the published ones are only upper bounds, and one is disputed. On the old cases, which are no test of the changes, it grew the metal in 19 of the 24 that did (RPBE in 4, and rev-vdW-DF2 in 2 if every adsorbate crowds every other), and wrongly in 3 of the 11 that didn't. It was off by 78 K (16%; +58 K) in 18 lowest reported temperatures of growth, against 47 K for guessing, and by 267 K (50%; +255 K) in 8 of decomposition, or 126 K (24%; +37 K) with graphite, against 86 K. Temperatures outside 50 to 650 °C count as those ends, and without graphite 9 of the 15 precursors didn't decompose below 650 °C. Most of the processes that grew the metal burn the ligands of Ru, Rh or Ir, and none confirms the model's growth from a chloride, or of a silicide or an aluminide. The model also missed our pass mark on published processes for Co, Cu, Ni, Pt, W and four nitrides, with no silicide or aluminide among them. They were listed beforehand, but the model was then changed after runs on closely related cycles, and a few weren't calculated. In rev-vdW-DF2 it grew the metal in 13 of 15 that did (7 if every adsorbate crowds every other, and 4 in RPBE), though two of those were only a Cu precursor's own decomposition. The count stayed at 13 until more of nitrogen's steps were added, which made it 14, but that came after these results had been seen, so the gain is no test. It grew the metal in just 2 of 12 more that had been set aside as poorer tests. It grew a conducting nitride in 2 of 10 that did, and only from 450 °C. Of 28 that gave an oxide, another nitride or nothing, it wrongly grew the conductor in 11 (4 with that crowding), and nothing in 14. With O₂ or O₃ as the only co-reactant, all 12 processes of Co, Cu, Ni and W really gave oxides, but it gave the metal in 7. It was off by a mean 122 K (23% of the absolute temperature; +89 K with its sign) in 11 lowest reported temperatures of growth, most of all on the nitrides, against 79 K for guessing their median. In 11 temperatures of decomposition, many only bounds and none on Cu or Ni, it was off by 264 K (51%; +264 K), or 135 K (26%; +84 K) with graphite, against 66 K. Those figures count as 650 °C the 2 that didn't grow below that, and the 7 that didn't decompose (1 with graphite)."], "members": [{"member": "Cu(P(CH3)3)(acac)", "note": "No temperature can be given in RPBE. Perhaps lower in rev-vdW-DF2, r²SCAN+rVV10 and optB88-vdW. The precursor's carbon has no sink in the model's main runs, so any that stays shuts the face, and limits the growth by assumption. A lack of deposition by the precursor alone, or a window's upper end, is therefore no sign that it's stable. In the other limit, if its carbon can also become graphite with no barrier, which may be too easy, the precursor alone first goes on depositing at 50 °C in rev-vdW-DF2.", "rev-vdW-DF2": 323.0, "r²SCAN+rVV10": 323.0, "optB88-vdW": 323.0}, {"member": "Cu(P(CH3)3)Cp", "note": "No temperature can be given in RPBE. With shared crowding, 698 K. As the precursor lands, a ligand already lets go of much of its hold on the metal, so its binding includes that, and its first barriers aren't those of the whole molecule. Whether a search finds such a form is partly chance, and can make similar precursors' binding differ by over 2 eV. The precursor's carbon has no sink in the model's main runs, so any that stays shuts the face, and limits the growth by assumption. A lack of deposition by the precursor alone, or a window's upper end, is therefore no sign that it's stable. In the other limit, if its carbon can also become graphite with no barrier, which may be too easy, the precursor alone first goes on depositing at 400 °C in rev-vdW-DF2.", "rev-vdW-DF2": 673.0, "r²SCAN+rVV10": 673.0, "optB88-vdW": 673.0}, {"member": "Cu(acac)2", "note": "No temperature can be given in RPBE. With shared crowding, 748 K. As the precursor lands, a ligand already lets go of much of its hold on the metal, so its binding includes that, and its first barriers aren't those of the whole molecule. Whether a search finds such a form is partly chance, and can make similar precursors' binding differ by over 2 eV. The precursor's carbon has no sink in the model's main runs, so any that stays shuts the face, and limits the growth by assumption. A lack of deposition by the precursor alone, or a window's upper end, is therefore no sign that it's stable. In the other limit, if its carbon can also become graphite with no barrier, which may be too easy, the precursor alone first goes on depositing at 450 °C in rev-vdW-DF2.", "rev-vdW-DF2": 723.0, "r²SCAN+rVV10": 723.0, "optB88-vdW": 723.0}, {"member": "Cu(dmap)2", "note": "No temperature can be given in RPBE. Perhaps lower in rev-vdW-DF2, r²SCAN+rVV10 and optB88-vdW. Published ALD with this precursor runs at 80 to 175 °C, so any deposition by itself there, and the unlimited growth that follows from it, are probably false. As the precursor lands, a ligand already lets go of much of its hold on the metal, so its binding includes that, and its first barriers aren't those of the whole molecule. Whether a search finds such a form is partly chance, and can make similar precursors' binding differ by over 2 eV. The precursor's carbon has no sink in the model's main runs, so any that stays shuts the face, and limits the growth by assumption. A lack of deposition by the precursor alone, or a window's upper end, is therefore no sign that it's stable. In the other limit, if its carbon can also become graphite with no barrier, which may be too easy, the precursor alone first goes on depositing at 50 °C in rev-vdW-DF2.", "rev-vdW-DF2": 323.0, "r²SCAN+rVV10": 323.0, "optB88-vdW": 323.0}, {"member": "Cu(hfac)(cod)", "note": "No temperature can be given in RPBE. Perhaps lower in rev-vdW-DF2, r²SCAN+rVV10 and optB88-vdW. As the precursor lands, a ligand already lets go of much of its hold on the metal, so its binding includes that, and its first barriers aren't those of the whole molecule. Whether a search finds such a form is partly chance, and can make similar precursors' binding differ by over 2 eV. The precursor's carbon has no sink in the model's main runs, so any that stays shuts the face, and limits the growth by assumption. A lack of deposition by the precursor alone, or a window's upper end, is therefore no sign that it's stable. In the other limit, if its carbon can also become graphite with no barrier, which may be too easy, the precursor alone first goes on depositing at 50 °C in rev-vdW-DF2.", "rev-vdW-DF2": 323.0, "r²SCAN+rVV10": 323.0, "optB88-vdW": 323.0}, {"member": "Cu(hfac)(vtms)", "note": "No temperature can be given in rev-vdW-DF2, r²SCAN+rVV10, optB88-vdW and RPBE. The precursor's carbon has no sink in the model's main runs, so any that stays shuts the face, and limits the growth by assumption. A lack of deposition by the precursor alone, or a window's upper end, is therefore no sign that it's stable. In the other limit, if its carbon can also become graphite with no barrier, which may be too easy, the precursor alone still stops up to 650 °C in rev-vdW-DF2. Other residues, or fragments that don't reach bare C, can still shut the face, so that is no sign of stability either."}, {"member": "Cu(hfac)2", "note": "No temperature can be given in rev-vdW-DF2, r²SCAN+rVV10, optB88-vdW and RPBE. As the precursor lands, a ligand already lets go of much of its hold on the metal, so its binding includes that, and its first barriers aren't those of the whole molecule. Whether a search finds such a form is partly chance, and can make similar precursors' binding differ by over 2 eV. The precursor's carbon has no sink in the model's main runs, so any that stays shuts the face, and limits the growth by assumption. A lack of deposition by the precursor alone, or a window's upper end, is therefore no sign that it's stable. In the other limit, if its carbon can also become graphite with no barrier, which may be too easy, the precursor alone still stops up to 650 °C in rev-vdW-DF2. Other residues, or fragments that don't reach bare C, can still shut the face, so that is no sign of stability either."}, {"member": "[Cu(Me-amd)]2", "note": "As the precursor lands, a ligand already lets go of much of its hold on the metal, so its binding includes that, and its first barriers aren't those of the whole molecule. Whether a search finds such a form is partly chance, and can make similar precursors' binding differ by over 2 eV. The precursor's carbon has no sink in the model's main runs, so any that stays shuts the face, and limits the growth by assumption. A lack of deposition by the precursor alone, or a window's upper end, is therefore no sign that it's stable.", "rev-vdW-DF2": 398.0, "r²SCAN+rVV10": 348.0, "optB88-vdW": 398.0, "RPBE": 698.0}, {"member": "[Cu(iPr-amd)]2", "note": "No temperature can be given in RPBE. Perhaps lower in rev-vdW-DF2, r²SCAN+rVV10 and optB88-vdW. As the precursor lands, a ligand already lets go of much of its hold on the metal, so its binding includes that, and its first barriers aren't those of the whole molecule. Whether a search finds such a form is partly chance, and can make similar precursors' binding differ by over 2 eV. The precursor's carbon has no sink in the model's main runs, so any that stays shuts the face, and limits the growth by assumption. A lack of deposition by the precursor alone, or a window's upper end, is therefore no sign that it's stable. In the other limit, if its carbon can also become graphite with no barrier, which may be too easy, the precursor alone first goes on depositing at 50 °C in rev-vdW-DF2.", "rev-vdW-DF2": 323.0, "r²SCAN+rVV10": 323.0, "optB88-vdW": 323.0}], "agreement": {"margin": 25.0, "all methods but RPBE": {"on_each_member's_sign": {"agree": 7, "disagree": 0}, "on_each_pair's_order": {"agree": 11, "disagree": 0, "too_close_to_tell": 10}}, "all methods": {"on_each_member's_sign": {"agree": 7, "disagree": 0}, "on_each_pair's_order": {"agree": 11, "disagree": 0, "too_close_to_tell": 10}}, "r²SCAN+rVV10 against rev-vdW-DF2": {"on_each_member's_sign": {"agree": 7, "disagree": 0}, "on_each_pair's_order": {"agree": 11, "disagree": 0, "too_close_to_tell": 10}, "mean_difference": -7.14, "mean_absolute_difference_as_percent_of_the_mean_size": 1.6, "mean_absolute_difference_in_changes_between_members_as_percent_of_their_mean_size": 7.6}, "optB88-vdW against rev-vdW-DF2": {"on_each_member's_sign": {"agree": 7, "disagree": 0}, "on_each_pair's_order": {"agree": 15, "disagree": 0, "too_close_to_tell": 6}, "mean_difference": 0.0, "mean_absolute_difference_as_percent_of_the_mean_size": 0.0, "mean_absolute_difference_in_changes_between_members_as_percent_of_their_mean_size": 0.0}}}, {"quantity": "the width of the film's window of self-limited growth up to 400 °C, in K (25 for each temperature in it)", "methods_and_checks": ["Our own mean-field simulations of thermal ALD on one face of the film, every 25 °C from 50 to 650 °C, with rate constants from plane-wave DFT: rev-vdW-DF2's structures and vibrations, and each functional's single points. The model has only the film's own surface and buries free carbon only where a quantity says so, so it can miss the decomposition that ends a real window. It assumes that by-products never return, so that an uphill cycle can run, that a dose of Si or B limits itself, and that just one layer of a compound film can react in a cycle, and mixes freely. It also assumes that H and a co-reactant's own species don't crowd the precursor's, though in DFT's layers they do. Many windows rest on that, so a note gives rev-vdW-DF2's value with shared crowding where it differs. Each cycle has its own list of steps, whose choice can change a carbon-bearing precursor's growth hundreds of times, and decide whether there is any. A full layer can jam, since a step's products need their whole size in it, which can give a false lack of growth. Growth can be very sensitive to those sizes: making one residue 7% smaller cut one cycle's a hundredfold, and giving fragments that differ only in H their own sizes, in place of one, moved some onsets by over 200 K, in several functionals alike. Growth counts as the film's where it's near its composition, the precursor doesn't go on depositing with its residues, and no one foreign solid stays favoured, with over one atom a nm² of its foreign elements on the face, through all the doses (in unlimited growth, the precursor's) of the last cycle, or of most of the last ones where they swing. One usually is after some dose, so a real film may be impure. Growth doesn't count as self-limited where a longer dose of the precursor, or of a co-reactant with Al or Zn, was found to raise the deposit steeply, to several layers. All four functionals put every checked deposition from a halide, a carbonyl or RuO4 too far uphill, by about half of its enthalpy's mean size, so a lack of growth, or etching, may be false even where they agree. This model missed our pass mark against published processes (70% of each outcome right, and temperatures within 50 K, better than guessing their median and 75% in order). So did an earlier version, whose cases guided its changes. It ran at its own doses, on flat faces, and is fitted to no case, but wasn't built blind to any. Growth counted, self-limited or not, at any temperature that the paper tried, unless one foreign solid stayed favoured. The figures are rev-vdW-DF2's. Its new cases are too few for a pass. Of 6 processes that grew the metal, it grew it in 3, but all of those are just old cases with one more dose. In 6 that grew an oxide or a nitride, it grew no metal, but nothing else either. For 7 precursors, its temperatures of decomposition were a mean 219 K from the published ones (42% of the absolute temperature; +162 K with its sign), or 120 K (23%; +40 K) if their carbon can become graphite, against 85 K for guessing their median. Many of the published ones are only upper bounds, and one is disputed. On the old cases, which are no test of the changes, it grew the metal in 19 of the 24 that did (RPBE in 4, and rev-vdW-DF2 in 2 if every adsorbate crowds every other), and wrongly in 3 of the 11 that didn't. It was off by 78 K (16%; +58 K) in 18 lowest reported temperatures of growth, against 47 K for guessing, and by 267 K (50%; +255 K) in 8 of decomposition, or 126 K (24%; +37 K) with graphite, against 86 K. Temperatures outside 50 to 650 °C count as those ends, and without graphite 9 of the 15 precursors didn't decompose below 650 °C. Most of the processes that grew the metal burn the ligands of Ru, Rh or Ir, and none confirms the model's growth from a chloride, or of a silicide or an aluminide. The model also missed our pass mark on published processes for Co, Cu, Ni, Pt, W and four nitrides, with no silicide or aluminide among them. They were listed beforehand, but the model was then changed after runs on closely related cycles, and a few weren't calculated. In rev-vdW-DF2 it grew the metal in 13 of 15 that did (7 if every adsorbate crowds every other, and 4 in RPBE), though two of those were only a Cu precursor's own decomposition. The count stayed at 13 until more of nitrogen's steps were added, which made it 14, but that came after these results had been seen, so the gain is no test. It grew the metal in just 2 of 12 more that had been set aside as poorer tests. It grew a conducting nitride in 2 of 10 that did, and only from 450 °C. Of 28 that gave an oxide, another nitride or nothing, it wrongly grew the conductor in 11 (4 with that crowding), and nothing in 14. With O₂ or O₃ as the only co-reactant, all 12 processes of Co, Cu, Ni and W really gave oxides, but it gave the metal in 7. It was off by a mean 122 K (23% of the absolute temperature; +89 K with its sign) in 11 lowest reported temperatures of growth, most of all on the nitrides, against 79 K for guessing their median. In 11 temperatures of decomposition, many only bounds and none on Cu or Ni, it was off by 264 K (51%; +264 K), or 135 K (26%; +84 K) with graphite, against 66 K. Those figures count as 650 °C the 2 that didn't grow below that, and the 7 that didn't decompose (1 with graphite)."], "members": [{"member": "Cu(P(CH3)3)(acac)", "note": "With shared crowding, 25 K. The precursor's carbon has no sink in the model's main runs, so any that stays shuts the face, and limits the growth by assumption. A lack of deposition by the precursor alone, or a window's upper end, is therefore no sign that it's stable. In the other limit, if its carbon can also become graphite with no barrier, which may be too easy, the precursor alone first goes on depositing at 50 °C in rev-vdW-DF2. Growth counts as self-limited at 450 to 500 °C in rev-vdW-DF2; 450 to 600 °C in r²SCAN+rVV10; 475 to 500 °C in optB88-vdW, though it's unlimited at a lower temperature. Only thresholds tell the two apart, so it may still rise in step with the dose. Up to 400 °C the film is etched as CuI in only some functionals (375 to 400 °C in RPBE), so that may be their error. At 375 °C that gas's vapour pressure is about 1e-5 Pa in rev-vdW-DF2, 1e-8 Pa in r²SCAN+rVV10, 1e-5 Pa in optB88-vdW and 1e2 Pa in RPBE.", "rev-vdW-DF2": 0.0, "r²SCAN+rVV10": 0.0, "optB88-vdW": 0.0, "RPBE": 0.0}, {"member": "Cu(P(CH3)3)Cp", "note": "At 225 °C rev-vdW-DF2 favours solid C after Cu(P(CH3)3)Cp, by 1.22 eV an atom; and C after CH3CH2I, by 1.26 eV an atom. The model keeps such atoms on top, for another dose to remove, so a real film may be less pure, or that solid. As the precursor lands, a ligand already lets go of much of its hold on the metal, so its binding includes that, and its first barriers aren't those of the whole molecule. Whether a search finds such a form is partly chance, and can make similar precursors' binding differ by over 2 eV. The precursor's carbon has no sink in the model's main runs, so any that stays shuts the face, and limits the growth by assumption. A lack of deposition by the precursor alone, or a window's upper end, is therefore no sign that it's stable. In the other limit, if its carbon can also become graphite with no barrier, which may be too easy, the precursor alone first goes on depositing at 400 °C in rev-vdW-DF2. Up to 400 °C the film is etched as CuI in only some functionals (375 to 400 °C in RPBE), so that may be their error. At 375 °C that gas's vapour pressure is about 1e-5 Pa in rev-vdW-DF2, 1e-8 Pa in r²SCAN+rVV10, 1e-5 Pa in optB88-vdW and 1e2 Pa in RPBE.", "rev-vdW-DF2": 375.0, "r²SCAN+rVV10": 375.0, "optB88-vdW": 300.0, "RPBE": 0.0}, {"member": "Cu(acac)2", "note": "With shared crowding, 75 K. The model keeps such atoms on top, for another dose to remove, so a real film may be less pure, or that solid. As the precursor lands, a ligand already lets go of much of its hold on the metal, so its binding includes that, and its first barriers aren't those of the whole molecule. Whether a search finds such a form is partly chance, and can make similar precursors' binding differ by over 2 eV. The precursor's carbon has no sink in the model's main runs, so any that stays shuts the face, and limits the growth by assumption. A lack of deposition by the precursor alone, or a window's upper end, is therefore no sign that it's stable. In the other limit, if its carbon can also become graphite with no barrier, which may be too easy, the precursor alone first goes on depositing at 450 °C in rev-vdW-DF2. Up to 400 °C the film is etched as CuI in only some functionals (375 to 400 °C in RPBE), so that may be their error. At 375 °C that gas's vapour pressure is about 1e-5 Pa in rev-vdW-DF2, 1e-8 Pa in r²SCAN+rVV10, 1e-5 Pa in optB88-vdW and 1e2 Pa in RPBE.", "r²SCAN+rVV10": 325.0, "optB88-vdW": 200.0, "RPBE": 0.0}, {"member": "Cu(dmap)2", "note": "Published ALD with this precursor runs at 80 to 175 °C, so any deposition by itself there, and the unlimited growth that follows from it, are probably false. As the precursor lands, a ligand already lets go of much of its hold on the metal, so its binding includes that, and its first barriers aren't those of the whole molecule. Whether a search finds such a form is partly chance, and can make similar precursors' binding differ by over 2 eV. The precursor's carbon has no sink in the model's main runs, so any that stays shuts the face, and limits the growth by assumption. A lack of deposition by the precursor alone, or a window's upper end, is therefore no sign that it's stable. In the other limit, if its carbon can also become graphite with no barrier, which may be too easy, the precursor alone first goes on depositing at 50 °C in rev-vdW-DF2. Up to 400 °C the film is etched as CuI in only some functionals (375 to 400 °C in RPBE), so that may be their error. At 375 °C that gas's vapour pressure is about 1e-5 Pa in rev-vdW-DF2, 1e-8 Pa in r²SCAN+rVV10, 1e-5 Pa in optB88-vdW and 1e2 Pa in RPBE.", "rev-vdW-DF2": 0.0, "r²SCAN+rVV10": 0.0, "optB88-vdW": 0.0, "RPBE": 0.0}, {"member": "Cu(hfac)(cod)", "note": "With shared crowding, 25 K. At 400 °C rev-vdW-DF2 favours solid C after Cu(hfac)(cod), by 1.83 eV an atom. The model keeps such atoms on top, for another dose to remove, so a real film may be less pure, or that solid. As the precursor lands, a ligand already lets go of much of its hold on the metal, so its binding includes that, and its first barriers aren't those of the whole molecule. Whether a search finds such a form is partly chance, and can make similar precursors' binding differ by over 2 eV. The precursor's carbon has no sink in the model's main runs, so any that stays shuts the face, and limits the growth by assumption. A lack of deposition by the precursor alone, or a window's upper end, is therefore no sign that it's stable. In the other limit, if its carbon can also become graphite with no barrier, which may be too easy, the precursor alone first goes on depositing at 50 °C in rev-vdW-DF2. CuF leaves as fast as its vapour pressure in the model allows at 625 to 650 °C in r²SCAN+rVV10. That rate is an upper bound, and the pressure can be several powers of ten off, so any etching, onset or end of growth there is unsure. Growth counts as self-limited at 175 to 450 °C in rev-vdW-DF2; 200 to 525 °C in r²SCAN+rVV10; 225 to 450 °C in optB88-vdW, though it's unlimited at a lower temperature. Only thresholds tell the two apart, so it may still rise in step with the dose. Up to 400 °C the film is etched as CuI in only some functionals (375 to 400 °C in RPBE), so that may be their error. At 375 °C that gas's vapour pressure is about 1e-5 Pa in rev-vdW-DF2, 1e-8 Pa in r²SCAN+rVV10, 1e-5 Pa in optB88-vdW and 1e2 Pa in RPBE.", "r²SCAN+rVV10": 150.0, "optB88-vdW": 25.0, "RPBE": 0.0}, {"member": "Cu(hfac)(vtms)", "note": "With shared crowding, 25 K. The precursor's carbon has no sink in the model's main runs, so any that stays shuts the face, and limits the growth by assumption. A lack of deposition by the precursor alone, or a window's upper end, is therefore no sign that it's stable. In the other limit, if its carbon can also become graphite with no barrier, which may be too easy, the precursor alone still stops up to 650 °C in rev-vdW-DF2. Other residues, or fragments that don't reach bare C, can still shut the face, so that is no sign of stability either. CuF leaves as fast as its vapour pressure in the model allows at 625 to 650 °C in r²SCAN+rVV10. That rate is an upper bound, and the pressure can be several powers of ten off, so any etching, onset or end of growth there is unsure. Up to 400 °C the film is etched as CuI in only some functionals (375 to 400 °C in RPBE), so that may be their error. At 375 °C that gas's vapour pressure is about 1e-5 Pa in rev-vdW-DF2, 1e-8 Pa in r²SCAN+rVV10, 1e-5 Pa in optB88-vdW and 1e2 Pa in RPBE.", "RPBE": 0.0}, {"member": "Cu(hfac)2", "note": "With shared crowding, 0 K. As the precursor lands, a ligand already lets go of much of its hold on the metal, so its binding includes that, and its first barriers aren't those of the whole molecule. Whether a search finds such a form is partly chance, and can make similar precursors' binding differ by over 2 eV. The precursor's carbon has no sink in the model's main runs, so any that stays shuts the face, and limits the growth by assumption. A lack of deposition by the precursor alone, or a window's upper end, is therefore no sign that it's stable. In the other limit, if its carbon can also become graphite with no barrier, which may be too easy, the precursor alone still stops up to 650 °C in rev-vdW-DF2. Other residues, or fragments that don't reach bare C, can still shut the face, so that is no sign of stability either. CuF leaves as fast as its vapour pressure in the model allows at 625 to 650 °C in r²SCAN+rVV10. That rate is an upper bound, and the pressure can be several powers of ten off, so any etching, onset or end of growth there is unsure. Up to 400 °C the film is etched as CuI in only some functionals (375 to 400 °C in RPBE), so that may be their error. At 375 °C that gas's vapour pressure is about 1e-5 Pa in rev-vdW-DF2, 1e-8 Pa in r²SCAN+rVV10, 1e-5 Pa in optB88-vdW and 1e2 Pa in RPBE.", "r²SCAN+rVV10": 250.0, "optB88-vdW": 25.0, "RPBE": 0.0}, {"member": "[Cu(Me-amd)]2", "note": "With shared crowding, 0 K. As the precursor lands, a ligand already lets go of much of its hold on the metal, so its binding includes that, and its first barriers aren't those of the whole molecule. Whether a search finds such a form is partly chance, and can make similar precursors' binding differ by over 2 eV. The precursor's carbon has no sink in the model's main runs, so any that stays shuts the face, and limits the growth by assumption. A lack of deposition by the precursor alone, or a window's upper end, is therefore no sign that it's stable. Up to 400 °C the film is etched as CuI in only some functionals (375 to 400 °C in RPBE), so that may be their error. At 375 °C that gas's vapour pressure is about 1e-5 Pa in rev-vdW-DF2, 1e-8 Pa in r²SCAN+rVV10, 1e-5 Pa in optB88-vdW and 1e2 Pa in RPBE.", "rev-vdW-DF2": 75.0, "r²SCAN+rVV10": 25.0, "optB88-vdW": 0.0, "RPBE": 0.0}, {"member": "[Cu(iPr-amd)]2", "note": "As the precursor lands, a ligand already lets go of much of its hold on the metal, so its binding includes that, and its first barriers aren't those of the whole molecule. Whether a search finds such a form is partly chance, and can make similar precursors' binding differ by over 2 eV. The precursor's carbon has no sink in the model's main runs, so any that stays shuts the face, and limits the growth by assumption. A lack of deposition by the precursor alone, or a window's upper end, is therefore no sign that it's stable. In the other limit, if its carbon can also become graphite with no barrier, which may be too easy, the precursor alone first goes on depositing at 50 °C in rev-vdW-DF2. Up to 400 °C the film is etched as CuI in only some functionals (375 to 400 °C in RPBE), so that may be their error. At 375 °C that gas's vapour pressure is about 1e-5 Pa in rev-vdW-DF2, 1e-8 Pa in r²SCAN+rVV10, 1e-5 Pa in optB88-vdW and 1e2 Pa in RPBE.", "rev-vdW-DF2": 0.0, "r²SCAN+rVV10": 0.0, "optB88-vdW": 0.0, "RPBE": 0.0}, {"member": "[CuCl]3", "note": "With shared crowding, 150 K. For this halide the functionals may err downhill. rev-vdW-DF2's enthalpy of 1/4 [CuCl]4(g) → Cu(s) + 1/2 Cl2(g) at 25 °C is 0.72 eV, 28% under ωB97M-V's 1.00 (which uses the metal's measured sublimation), and optB88-vdW's is near it. So their growth, above all by the precursor alone, may be false or begin too cold. In rev-vdW-DF2 CuCl's dose is over 10,000 times its vapour pressure at 50 °C, so it would probably just condense there. The model doesn't let it, so any growth there may be false. Up to 400 °C the film is etched as CuI in only some functionals (375 to 400 °C in RPBE), so that may be their error. At 375 °C that gas's vapour pressure is about 1e-5 Pa in rev-vdW-DF2, 1e-8 Pa in r²SCAN+rVV10, 1e-5 Pa in optB88-vdW and 1e2 Pa in RPBE.", "r²SCAN+rVV10": 250.0, "RPBE": 150.0}, {"member": "[CuI]3", "note": "With shared crowding, 0 K. For this halide the functionals may err downhill. rev-vdW-DF2's enthalpy of 1/4 [CuI]4(g) → Cu(s) + 1/2 I2(g) at 25 °C is 0.16 eV, 62% under ωB97M-V's 0.42 (which uses the metal's measured sublimation), and optB88-vdW's is near it. So their growth, above all by the precursor alone, may be false or begin too cold. In rev-vdW-DF2 CuI's dose is over 10,000 times its vapour pressure at 50 to 175 °C, so it would probably just condense there. The model doesn't let it, so any growth there may be false.", "RPBE": 0.0}]}]}